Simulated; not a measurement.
{"formula": "MgSb", "space_group": "Pbca", "property": "Bader charges", "method": {"name": "r²SCAN+rVV10, with Bader's analysis of the density", "program": "our DFT code", "known_error": "In our tests on over 100 crystals, our DFT code's and VASP's mean charges of an element differed by 0.01 e in the median, and by about 0.3 e at most, in perchlorates, where our DFT code's match a calculation with all the electrons."}, "notes": ["A Bader charge is not an oxidation state: in a salt it's usually smaller, and in an alloy it also counts how the atoms share the space.", "Our own script averages the atoms' charges, and gives any maximum of the density on a bond between two like atoms of a non-metal or metalloid to those atoms.", "The values leave out spin–orbit coupling.", "The remaining notes are on the crystal's structure and ground state.", "Without spin–orbit coupling, a narrow gap in r²SCAN+rVV10 of a compound of Sb, Te, Hg or Tl can be too wide as well as too narrow."], "values": {"mean_charges_e": {"Mg": 1.56, "Sb": -1.56}, "mean_basin_volumes_Å3": {"Mg": 7.4, "Sb": 46.2}}, "structure": {"cell": {"a": 6.42, "b": 8.471, "c": 7.898}, "sites": [["Mg", "8c", 0.0144, 0.1001, 0.1872], ["Sb", "8c", 0.167, 0.1069, 0.5499]], "relaxed_in": "r²SCAN+rVV10", "starting_structure": "a calculated one from the Alexandria database"}, "ground_state": {"method": "r²SCAN+rVV10", "program": "our DFT code", "energy_above_hull_meV_per_atom": 48, "magnetic_order": "none"}, "run_times": {"this_property": ["Our DFT code, r²SCAN+rVV10 single point with Bader charges (16 atoms, 96 k-points): 18 s on 16 vCPUs (AMD EPYC)."]}}